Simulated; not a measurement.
{"formula": "Sc2Ti4Ge3C3", "space_group": "C2/c", "property": "electric field gradients and quadrupole couplings", "method": {"name": "r²SCAN", "program": "dft", "known_error": "In our tests on 74 crystals, 83 quadrupole couplings of various elements lay typically 10% from the measured ones, and within 25% four times in five, though small ones can be far off."}, "notes": ["The gradients are for atoms at rest. Vzz is the tensor's principal value of largest size. A coupling is the size of eQVzz/h, for the isotope's tabulated quadrupole moment Q (Stone, IAEA, INDC(NDS)-0833, 2021). A site's number counts its element's sites in the structure's order."], "values": {"sites": {"Sc": {"Vzz_1e21_V_per_m2": -0.48, "asymmetry": 0.38, "Vzz_axis": "towards a neighbouring C", "isotope": "45Sc", "quadrupole_coupling_size_MHz": 2.55, "highest_NQR_line_MHz": 0.538}, "Ti1": {"Vzz_1e21_V_per_m2": 1.56, "asymmetry": 0.52, "isotope": "49Ti", "quadrupole_coupling_size_MHz": 9.29, "highest_NQR_line_MHz": 1.93}, "Ti2": {"Vzz_1e21_V_per_m2": 1.53, "asymmetry": 0.46, "isotope": "49Ti", "quadrupole_coupling_size_MHz": 9.12, "highest_NQR_line_MHz": 1.91}, "Ge1": {"Vzz_1e21_V_per_m2": -21.0, "asymmetry": 0.2, "isotope": "73Ge", "quadrupole_coupling_size_MHz": 99.5, "highest_NQR_line_MHz": 16.5}, "Ge2": {"Vzz_1e21_V_per_m2": -20.9, "asymmetry": 0.19, "isotope": "73Ge", "quadrupole_coupling_size_MHz": 99.1, "highest_NQR_line_MHz": 16.5}, "C1": {"Vzz_1e21_V_per_m2": 0.62, "asymmetry": 0.33}, "C2": {"Vzz_1e21_V_per_m2": -0.32, "asymmetry": 0.78}}}, "structure": {"cell": {"a": 9.499, "b": 5.48, "c": 13.51, "beta": 103.63}, "sites": [["Sc", "8f", 0.0472, 0.0812, 0.899], ["Ti", "8f", 0.1115, 0.4118, 0.0839], ["Ti", "8f", 0.2244, 0.4191, 0.4161], ["Ge", "4e", 0, 0.5302, 0.25], ["Ge", "8f", 0.1938, 0.11, 0.2511], ["C", "4c", 0.25, 0.25, 0], ["C", "8f", 0.0865, 0.2598, 0.4999]], "relaxed_in": "r²SCAN", "starting_structure": "a calculated one from the Open Quantum Materials Database"}, "ground_state": {"method": "r²SCAN", "program": "dft", "energy_above_hull_meV_per_atom": 77, "magnetic_order": "none"}, "notes_on_the_results": {"notes": ["At Ti1, Ti2, Ge1, Ge2, C1 and C2, a coarser mesh of k-points may change the gradient by up to a quarter, or by 0.04 × 10²¹ V/m² where it is small."]}, "run_times": {"this_property": ["r²SCAN single point with electric field gradients, 2 runs (24 atoms): 11 s (288 k-points) and 61 s (576 k-points) on 16 vCPUs."]}}